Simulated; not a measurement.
{"formula": "La3Se4", "space_group": "I-43d", "property": "formation and cohesive energy", "units": {"formation energy": "eV per atom", "cohesive energy": "eV per atom"}, "notes": ["The measured volume is a single paper's, mostly at room temperature, and other papers' can differ from it by 1 or 2%.", "These energies are for 0 K, without zero-point motion, and without spin–orbit coupling unless their method names it.", "The starting structure is a measured one from the Crystallography Open Database, with 14 atoms in the primitive cell.", "Each ground state has the lowest of a few collinear magnetic orders, which needn't be the real crystal's.", "A method without structure_from relaxed the crystal itself. Its time sums all of its runs on this crystal, with any search of magnetic orders. A method with structure_from starts from that ground state, whose runs its time leaves out, and so does one with relaxed_again_from, which then relaxes the crystal by its own method. Runs on elements and free atoms, which many crystals share, are mostly left out too. Machines differ, so like runs' times can differ severalfold. K-points are counted before symmetry."], "calculated": {"the local density approximation": [{"method": "LDA", "program": "our DFT code", "notes": ["Its PAW files were made for PBE, and in tests two programs' LDA formation energies typically differed by 0.01 eV per atom, and by 0.02 in oxides."], "values": {"formation energy": -2.072}, "volume_above_measured_percent": -5.9, "magnetic_order": "none", "vCPU_hours": 0.92, "longest_run": "Our DFT code, LDA single point (28 atoms, 64 k-points, spin-polarised, light settings): 1.9 min on 16 vCPUs (AMD EPYC)"}], "GGAs": [{"method": "AM05", "program": "VASP 6.6.1", "values": {"formation energy": -2.022}, "volume_above_measured_percent": -3.2, "magnetic_order": "none"}, {"method": "BLYP", "program": "our DFT code", "values": {"formation energy": -2.014}, "volume_above_measured_percent": 8.5, "magnetic_order": "none", "vCPU_hours": 0.99, "longest_run": "Our DFT code, BLYP single point (28 atoms, 54 k-points, spin-polarised, light settings): 66 s on 16 vCPUs (AMD EPYC)"}, {"method": "PBE", "program": "our DFT code", "values": {"formation energy": -2.015}, "volume_above_measured_percent": 1.2, "magnetic_order": "none", "vCPU_hours": 0.65, "longest_run": "Our DFT code, PBE single point (28 atoms, 64 k-points, spin-polarised, light settings): 47 s on 16 vCPUs (Intel Xeon)"}, {"method": "PBEsol", "program": "our DFT code", "values": {"formation energy": -2.049}, "volume_above_measured_percent": -3.7, "magnetic_order": "none", "vCPU_hours": 0.61, "longest_run": "Our DFT code, PBEsol single point (14 atoms, 5×5×5 k-mesh, spin-polarised, light settings): 53 s on 4 vCPUs (Intel Xeon)"}, {"method": "revPBE", "program": "our DFT code", "values": {"formation energy": -1.947}, "volume_above_measured_percent": 3.5, "magnetic_order": "none", "vCPU_hours": 0.96, "longest_run": "Our DFT code, revPBE single point (28 atoms, 64 k-points, spin-polarised, light settings): 1.7 min on 16 vCPUs (Intel Xeon)"}, {"method": "RPBE", "program": "our DFT code", "values": {"formation energy": -1.927}, "volume_above_measured_percent": 4.5, "magnetic_order": "none", "vCPU_hours": 1.6, "longest_run": "Our DFT code, RPBE single point (28 atoms, 64 k-points, spin-polarised, light settings): 2.6 min on 16 vCPUs (Intel Xeon)"}], "GGAs with dispersion forces": [{"method": "BEEF-vdW", "program": "VASP 6.6.1", "notes": ["The ground state's runs didn't search the filling of the open d or f shell, so a state of lower energy, perhaps with a gap, may have been missed."], "values": {"formation energy": -2.028}, "volume_above_measured_percent": 3.5, "magnetic_order": "ferromagnetic, undecided"}, {"method": "optB86b-vdW", "program": "VASP 6.6.1", "values": {"formation energy": -2.087}, "volume_above_measured_percent": -1.0, "magnetic_order": "none"}, {"method": "optB88-vdW", "program": "VASP 6.6.1", "values": {"formation energy": -2.109}, "volume_above_measured_percent": 1.1, "magnetic_order": "none"}, {"method": "PBE+D3", "program": "our DFT code", "values": {"formation energy": -2.076}, "volume_above_measured_percent": -2.7, "magnetic_order": "none", "vCPU_hours": 0.94, "longest_run": "Our DFT code, PBE+D3 single point (28 atoms, 54 k-points, spin-polarised, light settings): 91 s on 16 vCPUs (AMD EPYC)"}, {"method": "rev-vdW-DF2", "program": "VASP 6.6.1", "values": {"formation energy": -2.081}, "volume_above_measured_percent": -0.8, "magnetic_order": "none"}, {"method": "revPBE+D3", "program": "our DFT code", "values": {"formation energy": -2.094}, "volume_above_measured_percent": -4.0, "magnetic_order": "none", "vCPU_hours": 0.76, "longest_run": "Our DFT code, revPBE+D3 single point (28 atoms, 64 k-points, spin-polarised, light settings): 70 s on 16 vCPUs (AMD EPYC)"}, {"method": "rVV10", "program": "VASP 6.6.1", "values": {"formation energy": -2.012}, "volume_above_measured_percent": 4.3, "magnetic_order": "none"}, {"method": "vdW-DF-cx", "program": "VASP 6.6.1", "values": {"formation energy": -2.086}, "volume_above_measured_percent": -2.6, "magnetic_order": "none"}, {"method": "vdW-DF2", "program": "VASP 6.6.1", "values": {"formation energy": -2.052}, "volume_above_measured_percent": 11.6, "magnetic_order": "none"}, {"method": "vdW-DF3-opt2", "program": "VASP 6.6.1", "values": {"formation energy": -2.083}, "volume_above_measured_percent": -1.3, "magnetic_order": "none"}], "meta-GGAs": [{"method": "LAK", "program": "VASP 6.6.1", "notes": ["The ground state's runs didn't search the filling of the open d or f shell, so a state of lower energy, perhaps with a gap, may have been missed."], "values": {"formation energy": -2.166}, "volume_above_measured_percent": 6.7, "magnetic_order": "ferromagnetic, undecided", "notes_on_the_results": {"notes": ["Its formation energy is from double hcp La (space group P6_3/mmc, antiferromagnetic in LAK, unlike the real metal) and trigonal Se (space group P3_121)."]}}, {"method": "MS2", "program": "VASP 6.6.1", "values": {"formation energy": -2.132}, "volume_above_measured_percent": -1.2, "magnetic_order": "none"}, {"method": "revTPSS", "program": "VASP 6.6.1", "notes": ["In our tests this functional took one or more elements, which it isn't run on, to energies that seem too low by over 0.1 eV per atom. A compound could do the same."], "values": {"formation energy": -2.147}, "volume_above_measured_percent": -0.7, "magnetic_order": "none"}, {"method": "r²SCAN", "program": "our DFT code", "values": {"formation energy": -2.304, "cohesive energy": 5.43}, "volume_above_measured_percent": 1.5, "magnetic_order": "none", "vCPU_hours": 1.4, "longest_run": "Our DFT code, r²SCAN single point (28 atoms, 64 k-points, spin-polarised, light settings): 2.5 min on 16 vCPUs (AMD EPYC)"}, {"method": "r²SCAN", "program": "VASP 6.6.1", "values": {"formation energy": -2.306, "cohesive energy": 5.44}, "volume_above_measured_percent": 1.5, "magnetic_order": "none"}, {"method": "r²SCAN+D3", "program": "our DFT code", "values": {"formation energy": -2.338}, "volume_above_measured_percent": -0.4, "magnetic_order": "none", "vCPU_hours": 0.76, "longest_run": "Our DFT code, r²SCAN+D3 single point (14 atoms, 5×5×5 k-mesh, spin-polarised, light settings): 63 s on 4 vCPUs (AMD EPYC)"}, {"method": "r²SCAN+D4", "program": "our DFT code", "values": {"formation energy": -2.324}, "volume_above_measured_percent": 0.4, "magnetic_order": "none", "vCPU_hours": 1.0, "longest_run": "Our DFT code, r²SCAN+D4 single point (28 atoms, 54 k-points, spin-polarised, light settings): 64 s on 16 vCPUs (Intel Xeon)"}, {"method": "r²SCAN+rVV10", "program": "our DFT code", "values": {"formation energy": -2.327, "cohesive energy": 5.68}, "volume_above_measured_percent": -0.1, "magnetic_order": "none", "vCPU_hours": 1.2, "longest_run": "Our DFT code, r²SCAN+rVV10 single point (28 atoms, 64 k-points, spin-polarised, light settings): 73 s on 16 vCPUs (AMD EPYC)"}, {"method": "SCAN", "program": "VASP 6.6.1", "values": {"formation energy": -2.258}, "volume_above_measured_percent": 1.1, "magnetic_order": "none"}], "hybrid functionals": [{"method": "B3LYP", "program": "our DFT code", "values": {"formation energy": -2.215}, "volume_above_measured_percent": 5.9, "magnetic_order": "none", "vCPU_hours": 5.0, "longest_run": "Our DFT code, B3LYP relaxation (14 atoms, 32 k-points, 5 steps): 4.3 min on 16 vCPUs (AMD EPYC)"}, {"method": "HSE06", "program": "our DFT code", "values": {"formation energy": -2.237}, "volume_above_measured_percent": 0.0, "magnetic_order": "none", "vCPU_hours": 5.8, "longest_run": "Our DFT code, HSE06 relaxation (14 atoms, 32 k-points, 4 steps): 7.2 min on 16 vCPUs (Intel Xeon)"}, {"method": "HSE06+D3", "program": "our DFT code", "values": {"formation energy": -2.353}, "volume_above_measured_percent": -5.4, "magnetic_order": "none", "vCPU_hours": 6.5, "longest_run": "Our DFT code, HSE06+D3 relaxation (14 atoms, 32 k-points, 6 steps): 6.3 min on 16 vCPUs (AMD EPYC)"}, {"method": "HSEsol", "program": "our DFT code", "values": {"formation energy": -2.282}, "volume_above_measured_percent": -3.1, "magnetic_order": "none", "vCPU_hours": 4.8, "longest_run": "Our DFT code, HSEsol relaxation (14 atoms, 32 k-points, 5 steps): 3.4 min on 16 vCPUs (AMD EPYC)"}, {"method": "PBE0", "program": "our DFT code", "values": {"formation energy": -2.255}, "volume_above_measured_percent": 0.1, "magnetic_order": "none", "vCPU_hours": 5.2, "longest_run": "Our DFT code, PBE0 relaxation (14 atoms, 32 k-points, 4 steps): 5.2 min on 16 vCPUs (Intel Xeon)"}, {"method": "r²SCAN0", "program": "our DFT code", "values": {"formation energy": -2.436}, "volume_above_measured_percent": 0.7, "magnetic_order": "none", "vCPU_hours": 5.0, "longest_run": "Our DFT code, r²SCAN0 relaxation (14 atoms, 32 k-points, 4 steps): 4.3 min on 16 vCPUs (AMD EPYC)"}, {"method": "r²SCANh", "program": "our DFT code", "values": {"formation energy": -2.358}, "volume_above_measured_percent": 1.1, "magnetic_order": "none", "vCPU_hours": 4.7, "longest_run": "Our DFT code, r²SCANh relaxation (14 atoms, 32 k-points, 4 steps): 3.2 min on 16 vCPUs (AMD EPYC)"}]}, "without_a_value": [{"methods": ["OFR2 in VASP"], "why": "Our set-up doesn't run it."}]}